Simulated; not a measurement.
{"formula": "GdBiCu2O2S2", "space_group": "P4mm", "property": "electric field gradients and quadrupole couplings", "method": {"name": "r²SCAN", "program": "dft", "known_error": "In our tests on 74 crystals, none a known magnet or with a U, 83 quadrupole couplings lay typically 10% from the measured ones, but small ones can be far off, and in four salts with nearly degenerate d orbitals Fe's Mössbauer splittings were mostly 1.6 to 3 times too large."}, "notes": ["The gradients are for atoms at rest. Vzz is the tensor's principal value of largest size. A coupling is the size of eQVzz/h, for the isotope's tabulated quadrupole moment Q (Stone, IAEA, INDC(NDS)-0833, 2021, and for Bi arXiv:2503.19488). A site's number counts its element's sites in the structure's order. The gradients are calculated with harder PAW data than usual, which can change the gradients at elements other than Bi by about a tenth.", "Spin–orbit coupling is left out, which can move the gradients at and beside Gd and Bi. In our tests it moved some heavy elements' by next to nothing, and Bi's in Bi₂Se₃ by over half.", "The gradient at Gd is less sure than the known error says: in our tests on three metals, Gd's was 0.4 to 1.6 times the measured one.", "The gradients are those of the magnetic state, whose order, uneven filling of the orbitals or slight distortion can give a site a gradient or an asymmetry that the structure's symmetry forbids. Where it makes a site's atoms differ, the largest is given. An NQR line leaves out the hyperfine field of that order, which would split it.", "The remaining notes are on the crystal's structure and ground state.", "r²SCAN binds monovalent Cu in oxides too weakly against divalent Cu and the metal, by about 0.1 eV for each Cu atom in our test against measurement. So it makes Cu₂O unstable against CuO and Cu, though the real one is stable.", "With spin–orbit coupling a gap in r²SCAN is usually too narrow, so it needn't be nearer the real one than the gap without.", "r²SCAN can choose the wrong magnetic order, or give one to a crystal that really has none."], "values": {"sites": {"Gd": {"Vzz_1e21_V_per_m2": 7.08, "asymmetry": 0.0, "isotope": "155Gd", "quadrupole_coupling_size_MHz": 218, "highest_NQR_line_MHz": 109}, "Bi": {"Vzz_1e21_V_per_m2": -17.1, "asymmetry": 0.0, "Vzz_axis": "along c", "isotope": "209Bi", "quadrupole_coupling_size_MHz": 174, "highest_NQR_line_MHz": 29.1}, "Cu": {"Vzz_1e21_V_per_m2": -1.22, "asymmetry": 0.67, "isotope": "63Cu", "quadrupole_coupling_size_MHz": 6.47, "highest_NQR_line_MHz": 3.47}, "O": {"Vzz_1e21_V_per_m2": -4.54, "asymmetry": 0.62, "isotope": "17O", "quadrupole_coupling_size_MHz": 2.81, "highest_NQR_line_MHz": 0.791}, "S1": {"Vzz_1e21_V_per_m2": 0.75, "asymmetry": 0.0, "isotope": "33S", "quadrupole_coupling_size_MHz": 1.26, "highest_NQR_line_MHz": 0.63}, "S2": {"Vzz_1e21_V_per_m2": -0.8, "asymmetry": 0.0, "isotope": "33S", "quadrupole_coupling_size_MHz": 1.35, "highest_NQR_line_MHz": 0.675}}}, "structure": {"cell": {"a": 3.844, "c": 8.521}, "sites": [["Gd", "1a", 0, 0, 0], ["Bi", "1b", 0.5, 0.5, 0.2894], ["Cu", "2c", 0.5, 0, 0.6583], ["O", "2c", 0.5, 0, 0.1475], ["S", "1a", 0, 0, 0.4978], ["S", "1b", 0.5, 0.5, 0.8322]], "relaxed_in": "r²SCAN", "starting_structure": "a calculated one from the Open Quantum Materials Database"}, "ground_state": {"method": "r²SCAN", "program": "dft", "energy_above_hull_meV_per_atom": 4, "magnetic_order": "antiferromagnetic"}, "notes_on_the_results": {"notes": ["By Löwdin's projections, Bi's p orbital along the axis of Vzz holds 0.64 electrons, and the two across it 0.56 each on average. These counts move charge from anions to cations, so they compare only between sites with like neighbours, and to about 0.03 electron. In our tests an imbalance of under 0.2 electron followed the gradient poorly.", "The remaining notes are on the crystal's structure and ground state.", "At its size, the gap in r²SCAN is typically 20 to 40% too narrow, by our tests, and can be under half the real one."]}, "run_times": {"this_property": ["r²SCAN single point with electric field gradients (16 atoms, 150 k-points, spin-polarised, 800 eV cutoff): 7.6 min on 4 vCPUs (Intel Xeon).", "r²SCAN single point (16 atoms, 150 k-points, spin-polarised): 3.2 min on 4 vCPUs (Intel Xeon).", "Together these used 43 vCPU-minutes."]}}